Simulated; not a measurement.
{"formula": "Ca2SnBr6", "space_group": "P-31m", "property": "orbital make-up of the electronic states", "method": {"name": "r²SCAN+rVV10, with Löwdin's projections of the states", "program": "our DFT code", "known_error": "In our tests on 61 crystals, our DFT code and VASP agreed within 0.05 eV on a centre and 1 point on a share nine times in ten, but another choice of orbitals often changes a share by 10 to 60% of itself, and typically moves a centre by 0.1 eV, or by 0.3 for an early metal's d and 0.7 for a metal's p."}, "notes": ["Our DFT code projects the states on free atoms' orbitals, made orthogonal by Löwdin's method, and our own script averages over energy, so counts and shares are approximate.", "A shell's centre is the mean energy of the middle 80% of its filled states, over all its element's atoms, and its marks are the means around their 10% and 90% points. Its count includes its share of the bonds, so a formally empty shell has one too.", "Energies are from the valence-band top, and states are counted down to −17 eV. A shell may have gaps between its marks, so its centre is a mean and needn't be a level. Weight in a distant band can pull a mark far out, and the centre too.", "The shares of the highest filled and the lowest empty state are means over any states that are degenerate with them. Those within 0.3 eV can differ, since a flatter band nearby can outweigh that state.", "The rest of the states lies in shells that aren't named, such as most elements' outer s, or in no orbital, as between the atoms. Most metals' empty p shells aren't projected on, so their neighbours' counts and shares take in part of that weight.", "The empty d shell of Ca is projected on for the shares, and not for the counts.", "The d shell of Ca is wide enough to take in part of the neighbours' states, so its weight in the filled states can be too high.", "These states are calculated without spin–orbit coupling, which would split Br 4p and Sn 5p.", "The remaining notes are on the crystal's structure and ground state.", "The gap of a halide in r²SCAN+rVV10 is typically 25 to 35% too narrow, by our tests."], "structure": {"cell": {"a": 7.381, "c": 6.247}, "sites": [["Ca", "2c", "1/3", "2/3", 0], ["Sn", "1a", 0, 0, 0], ["Br", "6k", 0.3425, 0, 0.2531]], "relaxed_in": "r²SCAN+rVV10", "starting_structure": "a calculated one from the Alexandria database"}, "values": {"filled_shells": {"Sn 5s": {"electrons_per_atom": 2.0, "centre_eV": -4.97, "lower_mark_eV": -6.9, "upper_mark_eV": -0.3}, "Sn 5p": {"electrons_per_atom": 1.5, "centre_eV": null, "lower_mark_eV": null, "upper_mark_eV": -2.5}, "Br 4p": {"electrons_per_atom": 5.6, "centre_eV": -2.39, "lower_mark_eV": -3.5, "upper_mark_eV": -1.5}}, "shares_within_0.3_eV_of_the_valence_band_top_percent": {"Br 4p": 66, "Sn 5s": 29, "Ca 3d": 4, "the rest": 1}, "shares_within_0.3_eV_of_the_conduction_band_bottom_percent": {"Sn 5p": 71, "Br 4p": 16, "Ca 3d": 2, "the rest": 11}, "shares_of_the_highest_filled_state_percent": {"Br 4p": 67, "Sn 5s": 28, "Ca 3d": 3, "the rest": 2}, "shares_of_the_lowest_empty_state_percent": {"Sn 5p": 73, "Br 4p": 16, "the rest": 11}}, "ground_state": {"method": "r²SCAN+rVV10", "program": "our DFT code", "energy_above_hull_meV_per_atom": 14, "magnetic_order": "none"}, "notes_on_the_results": {"notes": ["Part of Sn 5p lies far down, among the s bands, which pull its lower mark down to −14.1 eV, and can pull its centre too, which comes out at −4.28 eV, so neither is given as a value."]}, "run_times": {"this_property": ["Our DFT code, r²SCAN+rVV10 single point with density of states, 2 runs (9 atoms, 4×4×4 k-mesh, 9×9×9 k-mesh for the density of states): 10 to 22 s each on 16 vCPUs.", "Of these, the runs added for the analysis of the shells (methods run: r²SCAN+rVV10) used 2.7 vCPU-minutes.", "Of these, the runs added for the analysis of the band edges (methods run: r²SCAN+rVV10) used 5.9 vCPU-minutes.", "A calculation may also rest on runs that weren't added for it."]}}